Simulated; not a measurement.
{"formula": "CaCu2O3", "space_group": "Pmmn", "property": "orbital make-up of the electronic states", "method": {"name": "r²SCAN, with Löwdin's projections of the states", "program": "our DFT code", "known_error": "In our tests on 61 crystals, our DFT code and VASP agreed within 0.05 eV on a centre and 1 point on a share nine times in ten, but another choice of orbitals often changes a share by 10 to 60% of itself, and typically moves a centre by 0.1 eV, or by 0.3 for an early metal's d and 0.7 for a metal's p."}, "notes": ["Our DFT code projects the states on free atoms' orbitals, made orthogonal by Löwdin's method, and our own script averages over energy, so counts and shares are approximate.", "A shell's centre is the mean energy of the middle 80% of its filled states, over all its element's atoms, and its marks are the means around their 10% and 90% points. Its count includes its share of the bonds, so a formally empty shell has one too.", "What a shell has below the lowest energy that is counted, as in the 2s bands of N, O and F, is left out, so its count can be short.", "Energies are from the valence-band top, and states are counted down to −12 eV. A shell may have gaps between its marks, so its centre is a mean and needn't be a level. Weight in a distant band can pull a mark far out, and the centre too.", "The shares of the highest filled and the lowest empty state are means over any states that are degenerate with them. Those within 0.3 eV can differ, since a flatter band nearby can outweigh that state.", "The rest of the states lies in shells that aren't named, such as most elements' outer s, or in no orbital, as between the atoms. Most metals' empty p shells aren't projected on, so their neighbours' counts and shares take in part of that weight.", "The empty d shell of Ca is projected on for the shares, and not for the counts.", "The d shell of Ca is wide enough to take in part of the neighbours' states, so its weight in the filled states can be too high.", "The remaining notes are on the crystal's structure and ground state.", "r²SCAN can choose the wrong magnetic order, or give one to a crystal that really has none."], "caution": "The crystal's structure or ground state is in some doubt; see the notes after the results.", "values": {"filled_shells": {"Cu 3d": {"electrons_per_atom": 9.3, "centre_eV": -2.55, "lower_mark_eV": -4.9, "upper_mark_eV": -1.1}, "O 2p": {"electrons_per_atom": 5.2, "centre_eV": -3.45, "lower_mark_eV": -5.8, "upper_mark_eV": -1.0}}, "shares_within_0.3_eV_of_the_valence_band_top_percent": {"O 2p": 54, "Cu 3d": 40, "Ca 3d": 1, "the rest": 5}, "shares_within_0.3_eV_of_the_conduction_band_bottom_percent": {"Cu 3d": 56, "O 2p": 36, "Ca 3d": 2, "the rest": 7}, "shares_of_the_highest_filled_state_percent": {"O 2p": 57, "Cu 3d": 38, "Ca 3d": 1, "the rest": 4}, "shares_of_the_lowest_empty_state_percent": {"Cu 3d": 58, "O 2p": 33, "Ca 3d": 1, "the rest": 8}}, "structure": {"origin_choice": 2, "cell": {"a": 4.046, "b": 10.243, "c": 3.524}, "sites": [["Ca", "2a", 0.25, 0.25, 0.1167], ["Cu", "4e", 0.25, 0.5846, 0.3767], ["O", "2b", 0.25, 0.75, 0.1516], ["O", "4e", 0.25, 0.0844, 0.5912]], "relaxed_in": "r²SCAN", "starting_structure": "a calculated one from the Materials Project"}, "ground_state": {"method": "r²SCAN", "program": "our DFT code", "energy_above_hull_meV_per_atom": 36, "magnetic_order": "antiferromagnetic"}, "notes_on_the_results": {"notes": ["The remaining notes are on the crystal's structure and ground state.", "An estimate puts this formula's other structure higher. It rests on a stored DFT result in VASP's r²SCAN, shifted by a fit to the scale of our DFT code's r²SCAN. Only the shift depends on a structure that a learned potential relaxed.", "Without a U, the gap in r²SCAN of a compound with moments on an open d shell can be several times too narrow."]}, "run_times": {"this_property": ["Our DFT code, r²SCAN single point with density of states, 2 runs (24 atoms, 75 k-points, 726-point k-mesh for the density of states, spin-polarised): 59 s to 1.7 min each on 16 vCPUs (AMD EPYC).", "Of these, the runs added for the analysis of the shells used 27 vCPU-minutes.", "Of these, the runs added for the analysis of the band edges used 16 vCPU-minutes."]}}